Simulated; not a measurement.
{"formula": "Tl2Ag2TiS4", "space_group": "P4_2/mcm", "property": "electric field gradients and quadrupole couplings", "method": {"name": "r²SCAN+rVV10", "program": "dft", "known_error": "In our tests on 74 crystals, 83 quadrupole couplings of various elements lay typically 10% from the measured ones, and within 25% four times in five, though small ones can be far off."}, "notes": ["The gradients are for atoms at rest. Vzz is the tensor's principal value of largest size. A coupling is the size of eQVzz/h, for the isotope's tabulated quadrupole moment Q (Stone, IAEA, INDC(NDS)-0833, 2021).", "Spin–orbit coupling is left out, which can move the gradients at and beside Tl. In our tests it moved some heavy elements' by next to nothing, and Bi's in Bi₂Se₃ by over half.", "We haven't compared a gradient at Tl with measurement, so the known error doesn't cover it.", "The remaining notes are on the crystal's structure and ground state.", "r²SCAN+rVV10 puts Cu's and Ag's filled d levels too high, so such a compound's gap is typically 0.6 to 1.1 eV too narrow, and can close.", "With spin–orbit coupling a gap in r²SCAN+rVV10 is usually too narrow, so it needn't be nearer the real one than the gap without."], "structure": {"cell": {"a": 5.869, "c": 12.898}, "sites": [["Tl", "4i", 0.2465, 0.2465, 0], ["Ag", "4e", 0, 0.5, 0.25], ["Ti", "2b", 0, 0, 0.25], ["S", "8o", 0.2173, 0.2173, 0.3596]], "relaxed_in": "r²SCAN+rVV10", "starting_structure": "a guess, made by putting other elements into another crystal's structure, and relaxing or resizing it with learned potentials"}, "values": {"sites": {"Tl": {"Vzz_1e21_V_per_m2": -2.08, "asymmetry": 0.45}, "Ag": {"Vzz_1e21_V_per_m2": -4.62, "asymmetry": 0.14}, "Ti": {"Vzz_1e21_V_per_m2": -1.44, "asymmetry": 0.0, "Vzz_axis": "along c", "isotope": "49Ti", "quadrupole_coupling_size_MHz": 8.58, "highest_NQR_line_MHz": 1.84}, "S": {"Vzz_1e21_V_per_m2": 5.2, "asymmetry": 0.61, "isotope": "33S", "quadrupole_coupling_size_MHz": 8.72, "highest_NQR_line_MHz": 4.62}}}, "ground_state": {"method": "r²SCAN+rVV10", "program": "dft", "energy_above_hull_meV_per_atom": 0, "magnetic_order": "none"}, "run_times": {"this_property": ["r²SCAN+rVV10 single point with electric field gradients (18 atoms, 100 k-points): 18 s on 4 vCPUs (AMD EPYC)."]}}